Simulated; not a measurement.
{"formula": "CuTe", "space_group": "Pmmn", "property": "relaxed structure and ground state", "method": {"name": "PBE", "program": "dft", "in_general": "The crystal is relaxed with density functional theory in a plane-wave PAW code, using PBE, a GGA functional, with spin. DFT starts from a learned potential's guess (PET-MAD or PET-OMat) where that lies near the starting structure, and from the starting structure too where the guess goes far. A few collinear magnetic orders are tried wherever a moment survives, and the relaxation keeps the starting symmetry unless such an order lowers it. All this is at 0 K, for perfectly ordered crystals, without zero-point energy, spin–orbit coupling, a Hubbard U or long-range dispersion forces."}, "structure": {"origin_choice": 2, "cell": {"a": 3.268, "b": 4.016, "c": 7.776}, "sites": [["Cu", "2a", 0.25, 0.25, 0.0333], ["Te", "2b", 0.25, 0.75, 0.248]], "relaxed_in": "PBE", "starting_structure": "a measured one from the Crystallography Open Database", "before_relaxation": {"space_group": "Pmmn", "origin_choice": 2, "cell": {"a": 3.155, "b": 4.092, "c": 6.956}, "sites": [["Cu", "2a", 0.25, 0.25, 0.0473], ["Te", "2b", 0.25, 0.75, 0.2787]]}}, "values": {"volume_Å3_per_atom": 25.52, "density_g_per_cm3": 6.22, "formation_energy_eV_per_atom": -0.064, "band_gap_eV": 0.0, "magnetic_order": "none"}, "measured": ["Measured at an unlisted temperature: a = 3.155 Å, b = 4.092 Å and c = 6.956 Å (Pertlik, Mineralogy and Petrology 71, 149, 2001; COD 1526237). The relaxed volume is 13.6% larger. In the measured cell, the relaxed fractional coordinates put every atom within 0.22 Å of its measured place."], "notes_on_the_results": {"notes": ["Relaxed CuTe: space group Pmmn, 4 atoms in the primitive cell, 25.52 Å³ per atom, 6.22 g/cm³", "Neighbours: Cu has 4 Te (2 at 2.61 and 2 at 2.73 Å) and 6 Cu (4 at 2.64 and 2 at 3.27 Å). Te has 4 Cu (2 at 2.61 and 2 at 2.73 Å).", "The strongest bonds, judged by their lengths, form layers, and the shortest contact between those is Te–Te at 4.70 Å.", "Formation energy: −0.064 eV per atom, from fcc Cu (space group Fm-3m) and trigonal Te (space group P3_121).", "Magnetism: no moments. No lower state came from starting with parallel spins.", "Band gap (PBE): none, so it is a metal. The density of states at the Fermi level, averaged over about 0.1 eV, is 0.36 per eV per atom."]}, "run_times": {"this_calculation": ["PBE single point, 4 runs (4 atoms): from 3 s (336 k-points, light settings) to 5 s (336 k-points, spin-polarised, light settings) on 4 vCPUs (AMD EPYC), summing to 17 s.", "PBE relaxation, 2 runs (4 atoms): 11 s (378 k-points, 11 steps) and 21 s (392 k-points, 9 steps) on 4 vCPUs.", "PBE relaxation (4 atoms, 2,016 k-points, 7 steps): 13 s on 16 vCPUs (AMD EPYC).", "PBE single point with band energies (4 atoms, 432 k-points, bands at 366 k-points): 25 s on 4 vCPUs (AMD EPYC).", "Together these used 8.4 vCPU-minutes."]}}